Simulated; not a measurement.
{"formula": "K2AgSnCl8", "space_group": "P-1", "property": "relaxed structure and formation energy", "method": {"name": "r²SCAN+rVV10", "program": "dft"}, "notes": ["The values with spin–orbit coupling rest on a further run, with no atom moved and the spins started along c. All the others leave it out.", "The hull is built from a list of measured and predicted phases of these elements, in the same method. Most of those were relaxed by a learned potential and then loosely by DFT, which in a few left the potential's cell as it was.", "In our tests the cohesive energies of 22 transition metals missed by 0.4 eV per atom on average, and a compound carries its elements' errors in proportion.", "A label such as Cl1 counts that element's sites, in the structure's order.", "The formation energy is relative to bcc K, fcc Ag, grey Sn and Cl₂ molecules.", "Our list of phases has no other structure of this formula, so none was compared.", "Its gap is called direct or indirect in the zone of the magnetic cell, which is twice as large as the crystal's primitive cell and folds its bands.", "Without a U, the gap in r²SCAN+rVV10 of a compound with moments on an open d shell can be several times too narrow.", "r²SCAN+rVV10 can choose the wrong magnetic order, or give one to a crystal that really has none."], "caution": "Some of these results are doubtful; see the notes after them.", "structure": {"cell": {"a": 6.52, "b": 7.212, "c": 7.966, "alpha": 77.68, "beta": 76.35, "gamma": 71.51}, "sites": [["K", "2i", 0.4041, 0.3642, 0.2873], ["Ag", "1a", 0, 0, 0], ["Sn", "1b", 0, 0, 0.5], ["Cl", "2i", 0.2514, 0.0163, 0.2091], ["Cl", "2i", 0.1733, 0.6479, 0.5642], ["Cl", "2i", 0.2527, 0.0769, 0.6387], ["Cl", "2i", 0.1851, 0.6579, 1.0073]], "relaxed_in": "r²SCAN+rVV10", "before_relaxation": {"source": "a calculated one from the Alexandria database", "space_group": "P-1", "cell": {"a": 7.141, "b": 7.609, "c": 8.434, "alpha": 78.1, "beta": 82, "gamma": 66.32}, "sites": [["K", "2i", 0.3824, 0.3488, 0.2901], ["Ag", "1a", 0, 0, 0], ["Sn", "1b", 0, 0, 0.5], ["Cl", "2i", 0.1764, 0.0567, 0.2215], ["Cl", "2i", 0.2341, 0.6578, 0.5418], ["Cl", "2i", 0.2365, 0.0912, 0.6185], ["Cl", "2i", 0.2812, 0.6875, 0.9988]]}}, "values": {"formation_energy_eV_per_atom": -1.421, "energy_above_hull_meV_per_atom": 68, "cohesive_energy_eV_per_atom": 3.0, "band_gap_eV": 0.66, "gap_is_direct": false, "least_direct_gap_eV": 0.71, "density_g_per_cm3": 2.86, "volume_Å3_per_atom": 28.44, "magnetic_order": "antiferromagnetic", "kind_of_order_is_decided_in_this_method": true, "net_moment_μB_per_formula_unit": 0.0, "formation_energy_with_spin_orbit_eV_per_atom": -1.42, "band_gap_with_spin_orbit_eV": 0.65, "dimensions_of_bonding": 3, "is_polar": false, "nearest_neighbours_Å": {"Ag–Cl": 2.37, "Sn–Cl": 2.43, "K–Cl": 3.01}, "neighbours": {"K": "8 Cl (7 at 3.01 to 3.28 and 1 at 3.69 Å) [1 more Cl at 4.42 Å]", "Ag": "6 Cl (2 at 2.37, 2 at 2.64 and 2 at 2.99 Å) [AgCl₆ octahedron, uneven bonds, angles 75 to 105°]", "Sn": "6 Cl (2 at 2.43, 2 at 2.44 and 2 at 2.51 Å) [SnCl₆ octahedron]", "Cl1": "1 Sn at 2.51 Å, 1 Ag at 2.64 Å (Sn–Cl–Ag 101°) and 1 K at 3.20 Å", "Cl2": "1 Sn at 2.43 Å and 3 K (1 at 3.12, 1 at 3.22 and 1 at 3.69 Å)", "Cl3": "1 Sn at 2.44 Å, 1 Ag at 2.99 Å and 2 K at 3.26 and 3.28 Å", "Cl4": "1 Ag at 2.37 Å and 2 K at 3.01 and 3.10 Å"}, "shortest_distances_of_other_pairs_Å": {"Ag–Sn": 3.98}, "lowest_mixture_of_other_formulas": [{"formula": "K2SnCl6", "space_group": "P2_1/c", "share_of_atoms": 0.75, "formation_energy_eV_per_atom": -1.794, "structure_is_from": "the Materials Project"}, {"formula": "Ag3Cl5", "space_group": "C2/m", "share_of_atoms": 0.222, "formation_energy_eV_per_atom": -0.621, "structure_is_by_analogy": true}, {"formula": "Cl2", "space_group": "Cmce", "share_of_atoms": 0.028, "formation_energy_eV_per_atom": -0.207, "structure_is_from": "the Materials Project"}], "energy_above_that_mixture_meV_per_atom": 68}, "notes_on_the_results": {"notes": ["DFT reaches this structure both by itself and after a learned potential has taken the relaxation's first steps. No distortion of lower symmetry was looked for, except any that an order of spins or orbitals brings, so the crystal may be unstable against one.", "The crystal's relaxation moved far from the starting structure.", "Through its 6 Cl, Ag shares edges with 2 Sn. Through its 6 Cl, Sn shares edges with 2 Ag. That count leaves out K."], "on_the_method": {"known_error": "On compounds with a large volume per atom in our tests, it missed measured formation enthalpies by 0.06 eV per atom and volumes by 1.7% on average. Its competing phases and elements may have used any of our builds. Put on one zero, their energies agreed within 0.13 meV per atom in nine of ten, but about one magnetic run in fifty ended in another state."}}, "run_times": {"relaxation_and_ground_state": ["The learned potential PET-MAD, first guess at the structure, which DFT may not use (12 atoms): 15 s on 4 vCPUs (AMD EPYC).", "r²SCAN+rVV10 single point, 24 runs (spin-polarised): from 7 s (12 atoms, 48 k-points, light settings) to 44 s (24 atoms, 60 k-points) on 16 vCPUs (Intel Xeon), summing to 6.3 min.", "r²SCAN+rVV10 single point (12 atoms, 36 k-points, light settings): 11 s on 4 vCPUs (Intel Xeon).", "r²SCAN+rVV10 relaxation, 4 runs (12 atoms, spin-polarised): from 8 s (36 k-points, 2 steps) to 42 s (60 k-points, 7 steps) on 16 vCPUs (Intel Xeon), summing to 1.8 min.", "r²SCAN+rVV10 single point with band energies, 3 runs (24 atoms, spin-polarised): from 25 s (24 k-points, bands at 13 k-points) to 3.3 min (60 k-points, bands at 134 k-points) on 16 vCPUs (Intel Xeon), summing to 5.0 min.", "r²SCAN+rVV10+SOC single point with band energies (24 atoms, 24 k-points, bands at 13 k-points): 2.2 min on 16 vCPUs (Intel Xeon).", "Together these used 4.1 vCPU-hours."]}}